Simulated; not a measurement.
{"formula": "V2Mn3Ga3", "space_group": "Immm", "property": "relaxed structure and formation energy", "method": {"name": "r²SCAN", "program": "dft", "known_error": "On magnetic metals in our tests, it missed measured formation enthalpies by 0.08 eV per atom and volumes by 2% on average. Its competing phases and elements may have used any of our builds. Put on one zero, their energies agreed within 0.13 meV per atom in nine of ten, but about one magnetic run in fifty ended in another state."}, "notes": ["A learned potential took the relaxation's first steps, and DFT finished it. No distortion of lower symmetry was looked for, except any that an order of spins or orbitals brings, so the crystal may be unstable against one.", "The hull is built from a list of measured and predicted phases of these elements, in the same method. Most of those were relaxed by a learned potential and then loosely by DFT, which in a few left the potential's cell as it was.", "In our tests the cohesive energies of 22 transition metals missed by 0.4 eV per atom on average, and a compound carries its elements' errors in proportion.", "The states at the Fermi level are averaged over about 0.1 eV.", "A label such as Mn1 counts that element's sites, in the structure's order.", "The formation energy is relative to bcc V, antiferromagnetic δ-Mn (lower in r²SCAN than its usual form) and α-Ga.", "Our list of phases has no other structure of this formula, so none was compared.", "r²SCAN can give a metal moments that are too large, or that the real one lacks, and can choose the wrong order.", "r²SCAN's large moments on Mn made several metals' volumes over 5% too large in our tests."], "caution": "Some of these results are doubtful; see the notes after them.", "structure": {"cell": {"a": 3.269, "b": 4.175, "c": 16.523}, "sites": [["V", "4i", 0, 0, 0.2556], ["Mn", "2a", 0, 0, 0], ["Mn", "4j", 0.5, 0, 0.3757], ["Ga", "2c", 0.5, 0.5, 0], ["Ga", "4j", 0.5, 0, 0.1312]], "relaxed_in": "r²SCAN", "before_relaxation": {"source": "a calculated one from the Alexandria database", "space_group": "Immm", "cell": {"a": 3.146, "b": 4.074, "c": 16.405}, "sites": [["V", "4i", 0, 0, 0.2578], ["Mn", "2a", 0, 0, 0], ["Mn", "4j", 0.5, 0, 0.3771], ["Ga", "2c", 0.5, 0.5, 0], ["Ga", "4j", 0.5, 0, 0.1299]]}}, "values": {"formation_energy_eV_per_atom": -0.274, "energy_above_hull_meV_per_atom": 32, "cohesive_energy_eV_per_atom": 3.72, "band_gap_eV": 0.0, "states_at_fermi_level_per_eV_per_atom": 0.32, "unenhanced_sommerfeld_coefficient_mJ_per_K2_per_mol_of_atoms": 0.75, "density_g_per_cm3": 7.01, "volume_Å3_per_atom": 14.09, "magnetic_order": "ferrimagnetic", "kind_of_order_is_decided_in_this_method": false, "net_moment_μB_per_formula_unit": 3.51, "dimensions_of_bonding": 3, "is_polar": false, "nearest_neighbours_Å": {"V–Mn": 2.57, "Mn–Ga": 2.63, "V–Ga": 2.63}, "neighbours": {"V": "4 Mn (2 at 2.57 and 2 at 3.01 Å), 4 Ga (2 at 2.63 and 2 at 2.80 Å) and 6 V (4 at 2.66 and 2 at 3.27 Å)", "Mn1": "8 Ga (4 at 2.65 and 4 at 2.71 Å) and 4 Mn at 2.93 Å", "Mn2": "4 V (2 at 2.57 and 2 at 3.01 Å), 6 Ga (2 at 2.63 and 4 at 2.65 Å) and 2 Mn at 2.93 Å", "Ga1": "8 Mn (4 at 2.63 and 4 at 2.65 Å) and 4 Ga at 3.01 Å", "Ga2": "4 V (2 at 2.63 and 2 at 2.80 Å), 6 Mn (4 at 2.65 and 2 at 2.71 Å) and 2 Ga at 3.01 Å"}, "lowest_mixture_of_other_formulas": [{"formula": "Mn2VGa", "space_group": "Fm-3m", "share_of_atoms": 0.714, "formation_energy_eV_per_atom": -0.311, "structure_is_from": "the Materials Project"}, {"formula": "V2Ga5", "space_group": "P4/mbm", "share_of_atoms": 0.25, "formation_energy_eV_per_atom": -0.305, "structure_is_from": "the Materials Project"}, {"formula": "MnGa", "space_group": "P4/mmm", "share_of_atoms": 0.036, "formation_energy_eV_per_atom": -0.236, "structure_is_from": "the Materials Project"}], "energy_above_that_mixture_meV_per_atom": 32}, "notes_on_the_results": {"notes": ["The magnetic order is undecided, since the lowest states are too close to rank with confidence.", "In its magnetic order, a distortion shifts atoms by up to 0.03 Å, which is averaged out in the structure that is given."]}, "run_times": {"relaxation_and_ground_state": ["The learned potential PET-OMat, first guess at the structure, which DFT may not use (8 atoms): 9 s on 4 vCPUs (AMD EPYC).", "r²SCAN single point, 4 runs (8 atoms, spin-polarised): from 32 s to 71 s (both of those: 80 k-points) on 4 vCPUs, summing to 3.3 min.", "r²SCAN relaxation, 5 runs (spin-polarised): from 18 s (8 atoms, 400 k-points, 8 steps) to 41 s (16 atoms, 196 k-points, 11 steps) on 16 vCPUs (AMD EPYC), summing to 2.2 min.", "r²SCAN single point, 10 runs (8 atoms, spin-polarised, light settings): from 16 s (480 k-points) to 25 s (400 k-points) on 4 vCPUs, summing to 3.1 min.", "r²SCAN single point, 16 runs (spin-polarised): from 11 s (16 atoms, 200 k-points, light settings) to 30 s (16 atoms, 240 k-points, light settings) on 16 vCPUs (AMD EPYC), summing to 4.7 min.", "r²SCAN single point with band energies (8 atoms, 960 k-points, bands at 335 k-points, spin-polarised): 49 s on 16 vCPUs (AMD EPYC).", "Together these used 2.5 vCPU-hours."]}}